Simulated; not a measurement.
{"formula": "SrGa2", "space_group": "P6/mmm", "property": "plasma frequency and Fermi velocity", "method": {"name": "r²SCAN", "program": "The DFT code and BoltzTraP2 26.3.1", "known_error": "In our tests on 28 metals, its plasma frequencies missed the measured ones by 13% in the median and were mostly too high, most of all in the magnets Fe and FeSn, at 1.7 and 2.6 times the measured."}, "notes": ["BoltzTraP2 interpolated the bands from 216 irreducible k-points. The sums over the Fermi surface are at 300 K, without spin–orbit coupling. The plasma frequency is Drude's, unscreened. All electrons are taken to have one mean free path λ, which isn't calculated. Correlations that make electrons heavier are left out."], "caution": "The crystal's structure or ground state is in some doubt; see the notes after the results.", "structure": {"cell": {"a": 4.313, "c": 4.78}, "sites": [["Sr", "1a", 0, 0, 0], ["Ga", "2d", "1/3", "2/3", 0.5]], "relaxed_in": "r²SCAN", "starting_structure": "a calculated one from the Materials Project"}, "values": {"plasma_frequency_eV": 3.93, "rms_fermi_velocity_1e5_m_per_s": 6.27, "resistivity_times_mean_free_path_1e-16_ohm_m2": 21.2, "lowest_plasma_frequency_eV": 2.68, "highest_plasma_frequency_eV": 4.42, "resistivity_times_mean_free_path_along_best_axis_1e-16_ohm_m2": 17.1, "resistivity_times_mean_free_path_along_worst_axis_1e-16_ohm_m2": 40.5}, "ground_state": {"method": "r²SCAN", "program": "dft", "energy_above_hull_meV_per_atom": 0, "magnetic_order": "none"}, "notes_on_the_results": {"notes": ["The plasma frequency is 4.42 eV in the ab plane and 2.68 along c, with a root mean square of 3.93.", "The resistivity times λ is 17.1 × 10⁻¹⁶ Ω m² in the ab plane and 40.5 along c, with a harmonic mean of 21.2.", "The remaining notes are on the crystal's structure and ground state.", "Learned potentials relaxed some other structures of this formula and put them higher, and DFT didn't calculate them, so one may still be lower."]}, "run_times": {"this_property": ["r²SCAN single point with band energies, 3 runs (3 atoms, 648 k-points): from 3 s (bands at 96 k-points) to 11 s (bands at 320 k-points) on 4 vCPUs (AMD EPYC), summing to 19 s.", "BoltzTraP2, band interpolation and Boltzmann transport, 2 runs (3 atoms, 3 bands): 6 s (216 irreducible k-points) and 7 s (96 irreducible k-points) on 4 vCPUs (AMD EPYC).", "Together these used 2.1 vCPU-minutes."]}}